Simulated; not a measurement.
{"formula": "SrPdP", "space_group": "P6_3/mmc", "property": "optical response and colour of a metal", "method": {"name": "r²SCAN", "program": "dft", "known_error": "In our tests on 21 metals, its reflectance near 633 nm missed the measured one by 4 percentage points in the median, but by 19 to 28 in copper, TiN and AuAl₂, and in an earlier test by 38 in VN."}, "notes": ["The spectrum is that of independent particles, without local fields or spin–orbit coupling. The free electrons' damping isn't calculated, but taken as 0.1 eV. The transitions between bands are smeared by 0.1 eV, and their lifetimes, which would smooth peaks and dips, are left out.", "The lowest plasmon is taken as the first energy at which ε₁ rises through zero with an ε₂ under 2, or under 5 if that zero is sharp. The strongest peak of energy loss can lie far higher."], "structure": {"cell": {"a": 4.135, "c": 8.932}, "sites": [["Sr", "2a", 0, 0, 0], ["Pd", "2c", "1/3", "2/3", 0.25], ["P", "2d", "1/3", "2/3", 0.75]], "relaxed_in": "r²SCAN", "starting_structure": "a calculated one from the Materials Cloud three-dimensional crystals database, as copied in the data set Massive Atomic Diversity"}, "values": {"unscreened_plasma_energy_of_free_electrons_eV": 4.81, "least_unscreened_plasma_energy_over_polarisations_eV": 0.88, "polarisation_of_plasmon_and_onset": "across c", "lowest_plasmon_eV": 3.47, "interband_onset_eV": null, "width_of_clear_window_above_plasmon_eV": 0.0, "reflectance_percent": {"450 nm": 43, "550 nm": 50, "633 nm": 51, "650 nm": 50}, "permittivity_at_633_nm": {"ε1": -1.2, "ε2": 11}, "dip_in_reflectance": {"wavelength_nm": 470, "reflectance_percent": 41}, "interband_ε2": {"0.5 eV": 0.22, "0.75 eV": 4.3, "1 eV": 23, "1.25 eV": 5.5, "1.5 eV": 2.9, "2 eV": 10, "3 eV": 5.0, "5 eV": 5.4}, "plasmonic_quality_−ε1/ε2_at_633_nm": 0.1, "colour_CIELAB": {"L*": 76, "a*": 2, "b*": 7, "C*": 7}, "sunlight_absorbed_by_an_opaque_piece_percent": 47, "daylight_through_a_10_nm_film_percent": 42, "width_of_hyperbolic_range_eV": 0.48, "absorption_of_a_small_sphere_in_water_um2_per_um3": {"400 to 700 nm": 31, "700 to 1350 nm": 6.3}, "mean_interband_ε2_from_800_to_2500_nm": 8.1}, "ground_state": {"method": "r²SCAN", "program": "dft", "energy_above_hull_meV_per_atom": 0, "magnetic_order": "none"}, "notes_on_the_results": {"notes": ["A reflectance is a flat surface's at normal incidence, and the colour is that of its mirror reflection in daylight. They and ε are means over polarisations. The film is free-standing, and the sunlight is AM1.5G. The sphere is far smaller than the wavelength, and a value for a range is a mean over photon energy. The dip is the lowest clear local minimum from 390 to 750 nm, and its place is only rough.", "The crystal is so anisotropic that the film is calculated from the whole tensor of ε, and not from its mean. The film's value is the daylight that passes through flat grains which are much wider than the wavelength, averaged over all their orientations, for unpolarised light that falls face on. A single crystal 10 nm thick would pass 38 to 47%, depending on its orientation. A film whose grains are far smaller than its thickness would pass 43%, by Bruggeman's effective medium. We haven't tested either model of the grains against a measured film, and grains of a size between them can give a value outside both.", "The free electrons' plasma energy is 4.81 eV (5.9 across c and 0.9 along c). The plasmon is given for light polarised across c, where the crystal conducts best. With the transitions between bands, the lowest plasmon lies at 3.47 eV, where that polarisation's ε₁ rises through zero and ε₂, with the free electrons' part, is 1.5. By axis, the lowest plasmons are: 3.47 eV across c and none under 8 eV (a zero at 0.27 eV is too damped) along c.", "Up to 8 eV, the mean ε₂ of the transitions between bands has local peaks of 23 at 1.0 eV, 12 at 1.9 eV, 7.1 at 4.6 eV and 5.5 at 5.8 eV. For light polarised across c, the ε₂ of the transitions between bands is already over 1 at 0.3 eV, the lowest energy that is looked at, so no onset is given. But it falls under 1 higher up. Counting only energies below 5 eV, it stays there longest from 0.40 eV, and that stretch ends at 0.64 eV. It is over 1 at the plasmon, so no clear window, in which it would stay under 1, opens there.", "At 633 nm, by axis, ε is −6.7 + 13i across c and 9.9 + 8.5i along c. Depending on the polarisation, it reflects 59% across c and 35% along c, a contrast of 24 points.", "Between 0.5 and 5 eV, a small sphere of it in water absorbs with its most prominent peak at 3.16 eV, where its cross-section for each volume is 76 μm² per μm³ and ε is −2.3 + 2.7i for the polarisation that absorbs most. The sphere's plasmon needs ε₁ near −3.5 and a small ε₂.", "From 0.32 eV to 0.80 eV the crystal is hyperbolic: ε₁ is negative for one polarisation and positive for another, and in both larger in size than ε₂. The loss matters least at 0.58 eV, where ε is −79 + 18i across c and 7.4 + 0.49i along c. Its lower end is set by the positive ε₁, where ε is 2.0 + 2.4i along c. Its upper end is set by the negative ε₁, where ε is −19 + 20i across c. The next widest such range is from 1.09 to 1.53 eV."]}, "run_times": {"this_property": ["r²SCAN single point with independent-particle optics (6 atoms, 605 k-points, 58 empty bands): 7.2 min on 4 vCPUs (AMD EPYC)."]}}